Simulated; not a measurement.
{"formula": "Mg2Pd3P2", "space_group": "C2/m", "property": "plasma frequency and Fermi velocity", "method": {"name": "r²SCAN", "program": "The DFT code and BoltzTraP2 26.3.1", "known_error": "In our tests on 28 metals, its plasma frequencies missed the measured ones by 13% in the median and were mostly too high, most of all in the magnets Fe and FeSn, at 1.7 and 2.6 times the measured."}, "notes": ["BoltzTraP2 interpolated the bands from 4129 irreducible k-points. The sums over the Fermi surface are at 300 K, without spin–orbit coupling. The plasma frequency is Drude's, unscreened. All electrons are taken to have one mean free path λ, which isn't calculated. Correlations that make electrons heavier are left out."], "values": {"plasma_frequency_eV": 3.73, "rms_fermi_velocity_1e5_m_per_s": 4.82, "resistivity_times_mean_free_path_1e-16_ohm_m2": 18.7, "lowest_plasma_frequency_eV": 2.95, "highest_plasma_frequency_eV": 4.25, "resistivity_times_mean_free_path_along_best_axis_1e-16_ohm_m2": 14.1, "resistivity_times_mean_free_path_along_worst_axis_1e-16_ohm_m2": 26.8}, "structure": {"cell": {"a": 9.968, "b": 3.676, "c": 6.651, "beta": 114.83}, "sites": [["Mg", "4i", 0.3866, 0, 0.2369], ["Pd", "2a", 0, 0, 0], ["Pd", "4i", 0.1296, 0, 0.4574], ["P", "4i", 0.3385, 0, 0.7968]], "relaxed_in": "r²SCAN", "starting_structure": "a calculated one from the Alexandria database"}, "ground_state": {"method": "r²SCAN", "program": "dft", "energy_above_hull_meV_per_atom": 81, "magnetic_order": "none"}, "notes_on_the_results": {"notes": ["The plasma frequency is 4.25 eV at 13° from [101], 3.86 along b and 2.95 at 12° from [10−1], with a root mean square of 3.73. On their own k-mesh, these sums have 0.36 states per eV and atom at the Fermi level.", "The resistivity times λ is 14.1 × 10⁻¹⁶ Ω m² at 12° from [101], 19.1 along b and 26.8 at 13° from [10−1], with a harmonic mean of 18.7."]}, "run_times": {"this_property": ["r²SCAN single point with band energies, 9 runs (7 atoms, 450 k-points): from 8 s (bands at 320 k-points) to 23 s (bands at 1,376 k-points) on 16 vCPUs (Intel Xeon), summing to 2.4 min.", "BoltzTraP2, band interpolation and Boltzmann transport, 3 runs (7 atoms, 4 bands): from 6 s (205 irreducible k-points) to 12 s (1,411 irreducible k-points) on 4 vCPUs (AMD EPYC), summing to 25 s.", "BoltzTraP2, band interpolation and Boltzmann transport (7 atoms, 4 bands, 4,129 irreducible k-points): 34 s on 32 vCPUs (AMD EPYC).", "Together these used 59 vCPU-minutes."]}}